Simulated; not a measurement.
{"formula": "Y4IrTeSe2", "space_group": "P2/m", "property": "band gap", "method": {"name": "HSE06, without phonons or spin–orbit coupling", "program": "dft", "known_error": "In our tests HSE06 left no gap in two magnets that are measured to have one of about 1 eV or more."}, "notes": ["The calculation keeps the crystal's symmetry, so it could miss a gap that needs orbitals or charges to order, or atoms to pair."], "caution": "The crystal's structure or ground state is in some doubt; see the notes after the results.", "values": {"band_gap_eV": 0.0, "sizes_of_the_largest_moments_within_atomic_spheres_μB": {"Y": 0.13}}, "structure": {"cell": {"a": 7.244, "b": 4.066, "c": 7.343, "beta": 108.83}, "sites": [["Y", "2m", 0.2457, 0, 0.7794], ["Y", "2n", 0.2316, 0.5, 0.2212], ["Ir", "1a", 0, 0, 0], ["Te", "1f", 0, 0.5, 0.5], ["Se", "1e", 0.5, 0.5, 0], ["Se", "1g", 0.5, 0, 0.5]], "relaxed_in": "r²SCAN+rVV10", "starting_structure": "a calculated one from the Alexandria database"}, "ground_state": {"method": "r²SCAN+rVV10", "program": "dft", "energy_above_hull_meV_per_atom": 75, "band_gap_eV": 0.0, "band_gap_with_spin_orbit_eV": 0.0, "magnetic_order": "antiferromagnetic"}, "notes_on_the_results": {"notes": ["The remaining notes are on the crystal's structure and ground state.", "Only some starts reach its moments, and DFT often gives such a metal moments that the real one lacks, so this one's may not be real."]}, "run_times": {"this_property": ["HSE06 single point with band energies (16 atoms, 40 k-points, bands at 9 k-points, spin-polarised): 69 s on 32 vCPUs (AMD EPYC).", "PBEsol+U single point (16 atoms, 6 k-points, spin-polarised): 13 s on 4 vCPUs (Intel Xeon).", "HSE06 single point (16 atoms, 40 k-points, spin-polarised): 80 s on 32 vCPUs (AMD EPYC).", "Together these used 80 vCPU-minutes."]}}